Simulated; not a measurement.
{"formula": "Bi2TeO6", "space_group": "P2_1/c", "property": "phonon spectrum", "method": {"name": "harmonic phonons by finite displacements in r²SCAN", "program": "The DFT code for the forces and phonopy 4.13 for the interpolation, with our own scripts for the force constants and sums", "known_error": "In our tests of r²SCAN on insulators without moments, the highest optical frequency at Γ, without any longitudinal shift, was typically 1.3% from the measured one (91 crystals) and the entropy at 298 K 1.2% (62), with nine in ten within about 6 and 4%, but one soft polar mode was 30% too low."}, "notes": ["The force constants are from frozen waves at 8 distinct wavevectors, on a superlattice that is at least 10 Å across.", "The LO–TO splitting is from Born charges and ε∞ found by perturbation theory with r²SCAN.", "The optical frequencies at Γ are without the shift of the longitudinal modes.", "The sums over the modes are given whether or not the crystal survives to each temperature, and leave out anharmonicity and thermal expansion.", "An instability between the calculated wavevectors could be missed, as could a weak one to a uniform strain.", "The Debye temperature is that of a Debye spectrum with the same mean frequency, and can lie far from the usual one, which rests on the sound waves.", "The dispersion's lines are in the reciprocal axes of the conventional cell, and run from Γ up to the wave that doubles the primitive cell. A point with * is interpolated, which is least sure for the lowest branches, and can make a real mode imaginary. At ζ = 0 the longitudinal modes have their shift for that direction.", "Wavevectors q are in the reciprocal axes of the conventional cell.", "The vibrations are calculated without spin–orbit coupling, which can shift them with such heavy atoms.", "The remaining notes are on the crystal's structure and ground state.", "With spin–orbit coupling a gap in r²SCAN is usually too narrow, so it needn't be nearer the real one than the gap without."], "caution": "The crystal's structure or ground state is in some doubt; see the notes after the results.", "structure": {"cell": {"a": 5.453, "b": 6.813, "c": 9.426, "beta": 123.48}, "sites": [["Bi", "4e", 0.2901, 0.1055, 0.7693], ["Te", "2a", 0, 0, 0], ["O", "4e", 0.1354, 0.0913, 0.2248], ["O", "4e", 0.2648, 0.7799, 0.0977], ["O", "4e", 0.3117, 0.1455, 0.0067]], "relaxed_in": "r²SCAN", "starting_structure": "a calculated one from the Open Quantum Materials Database"}, "values": {"has_imaginary_modes": false, "highest_frequency_cm-1": 702, "optical_frequencies_at_gamma_cm-1": [39, 49, 59, 77, 82, 85, 98, 110, 114, 117, 128, 141, 156, 162, 164, 171, 181, 261, 261, 265, 273, 284, 293, 306, 333, 339, 340, 404, 404, 407, 439, 458, 460, 460, 473, 491, 500, 519, 539, 553, 560, 573, 610, 614, 615, 617, 627, 649, 680, 690, 691], "highest_longitudinal_frequency_at_gamma_cm-1": 702, "frequencies_at_zone_boundary_cm-1": {"q = (0, 1/2, 1/2)": [30, 30, 34, 34, 62, 62, 74, 74, 84, 84, 119, 119, 127, 127, 152, 152, 161, 161, 178, 178, 267, 267, 275, 275, 283, 283, 314, 314, 339, 339, 409, 409, 416, 416, 454, 454, 460, 460, 514, 514, 539, 539, 565, 565, 614, 614, 617, 617, 627, 627, 673, 673, 691, 691], "q = (0, 0, 1/2)": [32, 32, 39, 39, 50, 50, 75, 75, 93, 93, 108, 108, 117, 117, 155, 155, 159, 159, 188, 188, 270, 270, 275, 275, 293, 293, 317, 317, 337, 337, 406, 406, 437, 437, 454, 454, 471, 471, 507, 507, 538, 538, 559, 559, 590, 590, 614, 614, 635, 635, 688, 688, 691, 691], "q = (0, 1/2, 0)": [34, 34, 45, 45, 57, 57, 72, 72, 82, 82, 109, 109, 139, 139, 153, 153, 164, 164, 179, 179, 268, 268, 279, 279, 283, 283, 311, 311, 340, 340, 410, 410, 419, 419, 455, 455, 475, 475, 500, 500, 542, 542, 568, 568, 598, 598, 617, 617, 645, 645, 669, 669, 691, 691], "q = (1/2, 0, 0)": [45, 48, 53, 55, 61, 61, 75, 80, 85, 86, 106, 111, 129, 137, 146, 158, 159, 169, 184, 188, 220, 223, 287, 293, 298, 301, 310, 318, 372, 372, 404, 404, 419, 425, 439, 460, 463, 465, 495, 521, 523, 523, 570, 573, 607, 609, 610, 619, 621, 633, 674, 690, 692, 692], "q = (1/2, 1/2, 0)": [45, 45, 60, 60, 65, 65, 77, 77, 85, 85, 106, 106, 140, 140, 153, 153, 161, 161, 186, 186, 220, 220, 288, 288, 295, 295, 313, 313, 374, 374, 398, 398, 414, 414, 452, 452, 469, 469, 504, 504, 529, 529, 585, 585, 596, 596, 604, 604, 659, 659, 666, 666, 691, 691], "q = (1/2, 1/2, 1/2)": [46, 46, 51, 51, 63, 63, 80, 80, 85, 85, 107, 107, 138, 138, 153, 153, 161, 161, 188, 188, 219, 219, 286, 286, 303, 303, 308, 308, 372, 372, 408, 408, 410, 410, 453, 453, 468, 468, 508, 508, 530, 530, 570, 570, 604, 604, 622, 622, 631, 631, 683, 683, 690, 690], "q = (1/2, 0, 1/2)": [48, 48, 53, 53, 58, 58, 77, 77, 89, 89, 106, 106, 134, 134, 143, 143, 168, 168, 188, 188, 223, 223, 288, 288, 304, 304, 310, 310, 380, 380, 399, 399, 417, 417, 450, 450, 473, 473, 504, 504, 527, 527, 576, 576, 591, 591, 608, 608, 653, 653, 676, 676, 691, 691]}, "dispersion_cm-1": {"(ζ, 0, 0)": {"ζ = 0": [0, 0, 0, 39, 49, 59, 77, 82, 85, 98, 110, 117, 119, 128, 141, 156, 164, 166, 171, 208, 261, 265, 273, 275, 284, 306, 308, 333, 339, 385, 404, 406, 407, 439, 458, 460, 460, 491, 495, 519, 533, 539, 553, 560, 573, 610, 615, 617, 627, 641, 680, 690, 691, 702], "ζ = 1/4*": [34, 36, 49, 55, 60, 62, 72, 79, 80, 92, 100, 111, 123, 129, 149, 155, 160, 171, 176, 200, 242, 243, 279, 289, 299, 304, 310, 316, 361, 374, 404, 408, 409, 431, 440, 456, 471, 479, 502, 513, 529, 531, 566, 573, 577, 600, 615, 616, 633, 644, 672, 690, 691, 697], "ζ = 1/2": [45, 48, 53, 55, 61, 61, 75, 80, 85, 86, 106, 111, 129, 137, 146, 158, 159, 169, 184, 188, 220, 223, 287, 293, 298, 301, 310, 318, 372, 372, 404, 404, 419, 425, 439, 460, 463, 465, 495, 521, 523, 523, 570, 573, 607, 609, 610, 619, 621, 633, 674, 690, 692, 692]}, "(0, ζ, 0)": {"ζ = 0": [0, 0, 0, 39, 52, 60, 77, 82, 85, 98, 110, 114, 117, 141, 156, 162, 162, 164, 176, 181, 261, 261, 270, 273, 284, 293, 306, 339, 339, 340, 404, 404, 407, 439, 458, 460, 473, 491, 500, 500, 539, 546, 553, 560, 573, 614, 615, 617, 627, 649, 667, 690, 690, 691], "ζ = 1/4*": [19, 26, 29, 45, 48, 61, 73, 80, 84, 88, 109, 114, 124, 145, 152, 159, 162, 165, 176, 180, 264, 266, 273, 274, 289, 289, 300, 329, 339, 342, 406, 408, 409, 433, 455, 459, 474, 482, 498, 502, 541, 542, 563, 566, 580, 609, 616, 617, 634, 654, 661, 684, 690, 691], "ζ = 1/2": [34, 34, 45, 45, 57, 57, 72, 72, 82, 82, 109, 109, 139, 139, 153, 153, 164, 164, 179, 179, 268, 268, 279, 279, 283, 283, 311, 311, 340, 340, 410, 410, 419, 419, 455, 455, 475, 475, 500, 500, 542, 542, 568, 568, 598, 598, 617, 617, 645, 645, 669, 669, 691, 691]}, "(0, 0, ζ)": {"ζ = 0": [0, 0, 0, 39, 49, 59, 77, 85, 86, 98, 110, 116, 117, 128, 141, 156, 164, 164, 171, 203, 261, 265, 273, 280, 284, 295, 306, 333, 339, 340, 404, 407, 437, 439, 458, 460, 460, 478, 491, 519, 539, 541, 553, 560, 573, 610, 615, 615, 627, 641, 680, 690, 691, 694], "ζ = 1/4*": [19, 21, 26, 40, 46, 59, 76, 80, 89, 97, 109, 112, 116, 121, 147, 156, 159, 165, 176, 198, 265, 268, 273, 280, 285, 301, 302, 331, 336, 339, 405, 407, 436, 438, 455, 457, 464, 476, 497, 516, 539, 539, 556, 560, 578, 603, 614, 614, 630, 639, 682, 690, 691, 693], "ζ = 1/2": [32, 32, 39, 39, 50, 50, 75, 75, 93, 93, 108, 108, 117, 117, 155, 155, 159, 159, 188, 188, 270, 270, 275, 275, 293, 293, 317, 317, 337, 337, 406, 406, 437, 437, 454, 454, 471, 471, 507, 507, 538, 538, 559, 559, 590, 590, 614, 614, 635, 635, 688, 688, 691, 691]}}, "density_of_states": {"bin_width_cm-1": 40, "percent_of_modes": [2, 12, 8, 7, 7, 2, 3, 9, 2, 2, 7, 7, 4, 4, 6, 7, 4, 5]}, "mean_frequency_cm-1": 338, "mean_frequency_by_element_cm-1": {"Bi": 102, "Te": 253, "O": 430}, "debye_temperature_of_the_mean_frequency_K": 648, "widest_gap_cm-1": 11, "branch_groups": [{"branches": 20, "range_cm-1": [0, 208], "kinetic_energy_percent": {"Bi": 57, "O": 25, "Te": 19}}, {"branches": 22, "range_cm-1": [219, 546], "kinetic_energy_percent": {"O": 90}}, {"branches": 12, "range_cm-1": [553, 702], "kinetic_energy_percent": {"O": 94}}], "zero_point_energy_meV_per_atom": 62.8, "vibrational_free_energy_meV_per_atom": {"50 K": 62, "100 K": 59, "200 K": 46, "298 K": 26, "600 K": -73, "1000 K": -260}, "vibrational_entropy_J_per_K_mol_atoms": {"50 K": 3.3, "100 K": 8.1, "200 K": 16.5, "298 K": 23.5, "600 K": 38.6, "1000 K": 50.7}, "isochoric_heat_capacity_J_per_K_mol_atoms": {"50 K": 4.9, "100 K": 9.1, "200 K": 15.5, "298 K": 19.3, "600 K": 23.2, "1000 K": 24.3}, "isochoric_specific_heat_at_298_K_J_per_g_K": 0.271, "mean_on_site_force_constant_N_per_m": {"Bi": 214, "Te": 734, "O": 204}, "rms_displacement_along_one_axis_at_298_K_Å": {"Bi": 0.104, "Te": 0.092, "O": 0.116}, "rms_displacement_along_one_axis_at_0_K_Å": {"Bi": 0.034, "Te": 0.032, "O": 0.059}, "rms_displacement_by_axis_at_298_K_Å": {"Bi": {"a": 0.093, "b": 0.112, "c": 0.099}, "Te": {"a": 0.075, "b": 0.101, "c": 0.09}, "O": {"a": 0.107, "b": 0.118, "c": 0.116}}}, "ground_state": {"method": "r²SCAN", "program": "dft", "energy_above_hull_meV_per_atom": 27, "magnetic_order": "none"}, "notes_on_the_results": {"notes": ["The zone's boundary is listed only where a wave doubles the cell. The softest mode there has 58% of its kinetic energy on Bi, 25% on Te and 16% on O.", "The remaining notes are on the crystal's structure and ground state.", "The crystal's relaxation moved far from the starting structure.", "The crystal lies 27 meV per atom above another structure of this formula, one from our own calculations in space group P2_1/c too but with its atoms arranged differently.", "Another structure of this formula, one from the Materials Project in space group Cmce, lies 19 meV per atom below the crystal.", "Without spin–orbit coupling, a wide gap in r²SCAN of an oxide of Bi is typically within about 10% of the measured edge of absorption."]}, "run_times": {"this_property": ["r²SCAN single point, 31 runs (18 atoms, 48 k-points): 17 to 37 s each on 4 vCPUs (AMD EPYC), summing to 15 min.", "r²SCAN single point, 101 runs (36 atoms, 24 k-points): 17 to 32 s each on 16 vCPUs (AMD EPYC), summing to 40 min.", "r²SCAN DFPT permittivity and Born charges with their ground state (18 atoms, 36 k-points, further k-points of its own for the field's response): 15 s on 16 vCPUs (AMD EPYC).", "phonopy, phonon spectrum and thermal properties from given force constants (18 atoms): 5 s on 4 vCPUs (AMD EPYC).", "phonopy, phonon density of states from given force constants (18 atoms): 3 s on 4 vCPUs (AMD EPYC).", "phonopy, phonon dispersion from given force constants (18 atoms): 2 s on 4 vCPUs (AMD EPYC).", "Together these used 12 vCPU-hours."]}}